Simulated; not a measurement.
{"fragment": "CH3NH", "formula": "CH4N", "face": "CoSi₂(110)", "about": "Part of a network of reactions for the thermal atomic layer deposition of CoSi2 on itself. The slab was cut from the crystal at rev-vdW-DF2's lattice (a = 5.349 Å), and is 7.6 Å thick, with its lowest 60% of atoms held and Co and Si outermost. In rev-vdW-DF2 its surface energy is 16% above that of the lowest face that was tried, (111), at chemical potentials midway between those of the film's equilibria with its two neighbouring solids. In rev-vdW-DF2's tests of this slab with Cl, CO and an adatom, a finer k-mesh than the energies' moved an energy of adsorption by up to 0.03 eV (1.8%), a wider cell (where the site was the same) by 0.02 eV (1.3%), and more held layers by 0.03 eV (1.8%), where the percentages are of those energies' mean size.", "method": "Plane-wave PAW DFT. rev-vdW-DF2 made the structures and vibrations, from starts that learned potentials proposed, and r²SCAN+rVV10, optB88-vdW and RPBE are single points on those structures. optB88-vdW is close kin to rev-vdW-DF2, so their agreement shows little, and RPBE has no dispersion, so it binds large fragments too weakly. A star marks what is adsorbed. Each fragment is alone in its cell on a clean face, where a film that grows is crowded and rough. Energies are electronic, with no zero-point energy unless they say so. The slab is Co30Si60, with its lowest 54 atoms held, in a cell of 1.21 nm² by 25 Å, with a dipole correction. Its k-mesh is 2×2 shifted for structures and 3×3 shifted for energies, which are extrapolated from a Gaussian smearing of 0.2 eV. Each energy had a search for lower electronic states. rev-vdW-DF2's also tested for a magnet, and the other methods have spin only where it found one. Free molecules and solids were relaxed in rev-vdW-DF2 too, in cells and meshes of their own, and each method has one cutoff for them and the slab. Atoms count as bonded within 1.22 times the sum of their covalent radii plus 0.1 Å, and hollows of different stacking aren't told apart. Wavenumbers are with the slab held still, so by the reduced mass the stretch of a bond to one of its atoms is too low, by up to about half where that atom is much the lighter.", "search": "The learned potential PET-MAD relaxed 40 starts, which were made by docking it at random sites. It then tried 16 changes to the lowest. Another learned potential relaxed 96 more starts. DFT relaxed 3 of the proposed structures.", "known_errors": ["Against 9 binding energies of H, O and small molecules on Ru, Rh and Ir, derived from measurements, the mean absolute error was 0.33 eV (29% of the mean size) in rev-vdW-DF2, 0.49 (43%) in r²SCAN+rVV10, 0.33 (29%) in optB88-vdW and 0.29 (25%) in RPBE. In rev-vdW-DF2, all of them were too strong. RPBE's error is mostly that of NH₃ and two alkanes, which it binds too weakly or not at all. In rev-vdW-DF2, 7 differences between them of over 0.2 eV (0.61 on average) were 25% off, and 100% had the right sign. So rev-vdW-DF2 missed our pass mark (0.2 eV and 25%, with differences under 50% off and 85% right in sign). Trends between faces are barely tested. No measured case had a halogen, a precursor or a large ligand, or was on Mo or a compound.", "A random 75 early fragments were searched again, about three times as hard and from another seed. In rev-vdW-DF2 that found a state over 0.1 eV lower (3% of a mean formation energy) in 6 of them, by at most 0.8 eV. The larger ones among them had had about 50 to 65 starts on PET-MAD, where later ones have 112."], "formation_energy_eV": {"reaction": "CH4(g) + NH3(g) → CH3NH* + 1.5 H2(g)", "rev-vdW-DF2": -0.27, "r²SCAN+rVV10": -0.28, "optB88-vdW": -0.31, "RPBE": 0.53, "range": "0.84 eV, 242% of their mean size (0.04 eV without RPBE)", "signs": "differ, but only by RPBE's"}, "in_rev-vdW-DF2": {"bonded": "N to 2 Si", "bonds_to_the_slab_Å": {"N5–Si(s)": [1.93, 1.93]}, "own_bonds_Å": {"C1–H2": 1.1, "C1–H3": 1.1, "C1–H4": 1.1, "C1–N5": 1.48, "N5–H6": 1.03}, "bader_charge_e": -0.77, "bader_charges_e": {"C1": 0.29, "H2": 0.03, "H3": 0.04, "H4": 0.03, "N5": -1.53, "H6": 0.38}, "work_function_eV": {"clean": 5.09, "with_it": 4.54}, "largest_move_of_a_slab_atom_Å": 0.07, "wavenumbers_cm-1": "94 145 172 274 386 412 890 986 1031 1111 1306 1396 1434 1440 2942 3018 3031 3271", "poses_and_their_eV_above_it_on_the_structures_mesh": [["N to 2 Si", 0.0], ["N to 1 Co and 1 Si", 0.08], ["N to 1 Co and 1 Si", 0.28]], "structure_Å": "C1 0.00 0.00 2.47; H2 0.91 0.12 3.07; H3 -0.35 0.99 2.14; H4 -0.79 -0.48 3.07; N5 0.29 -0.83 1.27; H6 0.62 -1.76 1.57; Si(s) -1.07 -1.15 -0.06; Si(s) 1.56 -0.22 -0.05"}, "run_times": ["a search for a fragment's poses with the learned potential PET-MAD (96 atoms): 174 s on 16 vCPUs (Intel Xeon).", "relaxations with a learned potential, and not DFT (96 atoms): 8 s on one shared H100.", "rev-vdW-DF2 relaxation of a slab, 4 runs (90 to 96 atoms): 25 to 555 s each on 16 vCPUs (AMD EPYC, Intel Xeon).", "rev-vdW-DF2 single point on a slab, with a search for lower electronic states, 4 runs (90 to 96 atoms): 59 to 543 s each on 16 vCPUs (AMD EPYC, Intel Xeon).", "r²SCAN+rVV10 single point on a slab, with a search for lower electronic states, 2 runs (90 to 96 atoms): 132 to 458 s each on 16 vCPUs (AMD EPYC, Intel Xeon).", "optB88-vdW single point on a slab, with a search for lower electronic states, 2 runs (90 to 96 atoms): 43 to 154 s each on 16 vCPUs (AMD EPYC, Intel Xeon).", "RPBE single point on a slab, with a search for lower electronic states, 2 runs (90 to 96 atoms): 38 to 110 s each on 16 vCPUs (AMD EPYC, Intel Xeon).", "rev-vdW-DF2 force constants of an adsorbate by finite differences in the DFT code (96 atoms): 2,894 s on 16 vCPUs (Intel Xeon)."]}